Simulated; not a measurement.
{"formula": "Y2ZnSe4", "space_group": "Fd-3m", "property": "surface energy and band edges", "of": {"face": "(1 0 0)", "terminations": ["Zn, with Y2Se4 at 1.43 Å beneath it as cut", "Y2Se4, with Zn at 1.43 Å beneath it as cut"]}, "method": {"name": "r²SCAN+rVV10 on a slab", "program": "dft"}, "notes": ["The cut breaks 6.1 Y–Se (2.84 Å) and 3.1 Zn–Se (2.49 Å) bonds per nm², for the two new faces together.", "The slab's two sides differ, so its energy and stress are their means, and any pair of numbers is in the order of the terminations.", "The slab is bare and stoichiometric. A learned potential (PET-OMat) chose its cut.", "The remaining notes are on the crystal's structure and ground state.", "A real form can lie above another if it is made at high pressure or temperature. DFT can also misrank two forms, as r²SCAN puts rutile above anatase, and hcp Co above bcc."], "caution": "Some of these results are doubtful; see the notes after them.", "structure": {"origin_choice": 2, "cell": {"a": 11.412}, "sites": [["Y", "16c", 0, 0, 0], ["Zn", "8b", 0.375, 0.375, 0.375], ["Se", "32e", 0.2492, 0.2492, 0.2492]], "relaxed_in": "r²SCAN+rVV10", "starting_structure": "a calculated one from the Materials Project", "slab": {"atoms": 42, "thickness_A": 17.1, "surface_cell": {"a": 8.07, "b": 8.07, "gamma": 90.0}}}, "values": {"mean_surface_energy_J_per_m2": null, "ionisation_energy_eV": null, "electron_affinity_eV": null}, "ground_state": {"method": "r²SCAN+rVV10", "program": "dft", "energy_above_hull_meV_per_atom": 47, "magnetic_order": "none"}, "notes_on_the_results": {"notes": ["As cut, the slab has an electric field inside, from a polar cut or from charge that passes between its sides, and it wasn't relaxed. Another termination of this face needn't have one. Such a field tilts a slab's levels, and makes its energy depend on its thickness. So its figures are unreliable, and none is given as a value.", "The remaining notes are on the crystal's structure and ground state.", "Another structure of this formula, one built by analogy with a form of Y₂ZnS₄, in space group Pnma, lies 24 meV per atom below the crystal.", "At its size, the gap in r²SCAN+rVV10 is typically 20 to 40% too narrow, by our tests, and can be under half the real one."], "on_the_method": {"known_error": "None applies, since it gives no value."}}, "run_times": {"this_property": ["The learned potential PET-OMat, first guess at the structure, which DFT may not use (14 atoms): 9 s on 4 vCPUs (Intel Xeon).", "The learned potential PET-OMat, screening and relaxations of candidate slabs, 3 runs (at most 128 atoms): from 1.8 min (1 face) to 6.6 min (8 faces) on 16 vCPUs (AMD EPYC), summing to 10 min.", "r²SCAN+rVV10 single point, 22 runs: from 19 s (42 atoms, 4 k-points, cell with vacuum) to 6.1 min (84 atoms, 28 k-points, cell with vacuum) on 16 vCPUs (AMD EPYC), summing to 35 min.", "r²SCAN+rVV10 single point, 2 runs (14 atoms): 40 s (96 k-points) and 45 s (108 k-points) on 4 vCPUs (Intel Xeon).", "r²SCAN+rVV10 relaxation in a fixed cell, 6 runs (6 k-points, cell with vacuum): from 53 s (42 atoms, 6 steps) to 4.5 min (84 atoms, 10 steps) on 16 vCPUs (AMD EPYC), summing to 11 min.", "r²SCAN+rVV10 single point with band energies, 3 runs (bands at 14 k-points, cell with vacuum): from 2.5 min (70 atoms, 12 k-points) to 4.6 min (84 atoms, 8 k-points) on 16 vCPUs (AMD EPYC), summing to 9.7 min.", "r²SCAN+rVV10 single point with band energies (14 atoms, 4×4×4 k-mesh, bands at 1 k-point): 16 s on 4 vCPUs (Intel Xeon).", "HSE06 single point (14 atoms, 4×4×4 k-mesh): 30 s on 16 vCPUs (Intel Xeon).", "HSE06 single point, 3 runs (cell with vacuum): from 2.2 min (56 atoms, 2 k-points) to 3.0 min (56 atoms, 4 k-points) on 16 vCPUs (AMD EPYC), summing to 7.5 min.", "Together these used 20 vCPU-hours.", "These runs were for 6 cuts of its faces together."]}}